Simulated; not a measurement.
{"formula": "YAgTeS", "space_group": "P2_1", "property": "spin–orbit splittings at the band edges", "method": {"name": "r²SCAN with spin–orbit coupling", "program": "dft", "known_error": "In our tests on 11 semiconductors with no atom heavier than tellurium, r²SCAN's split-off energies were typically 5% under the measured ones (in Carrier and Wei, arXiv:cond-mat/0403409), while its gaps are usually too narrow, and its spin splittings have had only one test against measurement (Sakano et al., arXiv:1205.3005)."}, "notes": ["The bands, and so the gap, were made self-consistent with spin–orbit coupling, with no atom moved.", "Coordinates of k are in the reciprocal axes of the conventional cell.", "The remaining notes are on the crystal's structure and ground state.", "r²SCAN+rVV10 puts Cu's and Ag's filled d levels too high, so such a compound's gap is typically 0.6 to 1.1 eV too narrow, and can close."], "structure": {"cell": {"a": 4.334, "b": 6.839, "c": 6.831, "beta": 92.01}, "sites": [["Ag", "2a", 0.0036, 0, 0.2494], ["Y", "2a", 0.2254, 0.4734, 0.2917], ["Te", "2a", 0.2919, 0.1912, 0.944], ["S", "2a", 0.2567, 0.7821, 0.5474]], "relaxed_in": "r²SCAN+rVV10", "starting_structure": "a calculated one from the Open Quantum Materials Database"}, "values": {"r²SCAN_gap_without_the_coupling_eV": 1.09, "r²SCAN_gap_with_the_coupling_eV": 1.01, "valence_top_at": "near k = (0.01, 0, 0.02)", "conduction_bottom_at": "near k = (0.04, 0, 0)", "valence_spin_splitting_meV": 17, "valence_spin_splitting_coefficient_α_eV_Å": 0.39, "conduction_spin_splitting_meV": 8}, "ground_state": {"method": "r²SCAN+rVV10", "program": "dft", "energy_above_hull_meV_per_atom": 92, "magnetic_order": "none"}, "notes_on_the_results": {"notes": ["Without the coupling, neither edge is a threefold level that lies clear of the other bands, so no split-off energy is given.", "Spins at the valence edge: the band's two branches lie 17 meV apart. The edge lies 0.025 Å⁻¹ from Γ, where time reversal makes them meet, and 4.4 meV higher than the band there. Near Γ they part by 2αk, with a linear coefficient α of 0.39 eV Å roughly along [3 0 1], 0.16 along [2 0 −3], and next to nothing at right angles to both. The spins mix Rashba's pattern with a radial one. Their component along any one axis makes up at most 89% of their squared length, with each direction of k weighted by its splitting squared. Rashba's pattern makes up 78% of the spins' squared length, with the same weights.", "Spins at the conduction edge: the band's two branches lie 7.9 meV apart. The edge lies 0.060 Å⁻¹ from Γ, where time reversal makes them meet, and 17 meV lower than the band there. That is more than the splitting, so the edge has been moved by something else, and no linear coefficient describes it. Close to Γ the band's branches part by 2αk, with α of 0.17 eV Å along [1 0 3] and next to nothing across it, which doesn't count as the edge's."]}, "run_times": {"this_property": ["r²SCAN single point, 2 runs (8 atoms): 9 s (48 k-points) and 24 s (192 k-points) on 4 vCPUs (Intel Xeon).", "r²SCAN single point with band energies, 3 runs (8 atoms, 48 k-points): from 10 s (bands at 10 k-points) to 35 s (bands at 102 k-points) on 4 vCPUs (Intel Xeon), summing to 58 s.", "r²SCAN+SOC single point with band energies (8 atoms, 48 k-points, with a search for the band edges over many further k-points): 31 s on 16 vCPUs (Intel Xeon).", "Together these used 14 vCPU-minutes."]}}